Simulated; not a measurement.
{"subject": "A step of wet etching: the Y–O bond of Y(OH)F(H₂O)–OY(OH)₂(H₂O), attacked in water by HF₂⁻, with 3 further water molecules", "context": "The cluster is a free molecule that stands for one site of Y₂O₃, with no lattice to hold it. A metal starts with at most four neighbours here, fewer than it has in many solids, and so may react far more easily than its film. Its levels include its uptake of water, which is taken to be fast, so they aren't like for like with a nonmetal's. It can take up only the case's own few waters, which it shares with any second metal, so it may still have too few. The etchant is met in buffered and dilute HF. Clusters and etchants are crossed systematically, so this needn't be a workable etch, and one step's rate isn't a film's etch rate.", "cluster_smiles": "[OH][Y]([OH])(<-[OH2])[O:2][Y:1]([OH])(<-[OH2])[F]", "etchant_smiles": "[F-:3].F", "numbered_atoms": "1 is the centre, 2 leaves it, and 3 or an atom like it attacks. Protons on N, O, S and halogens are free to move, so the names are of the starting forms.", "total_charge": -1, "method": {"search": "A learned potential (OrbMol-v2), with a correction for the solvent that we fitted to DFT, searched at random for the complexes, intermediates and saddles, with protons passing directly or by way of the other molecules. It kept only paths on which the named etchant breaks the named bond, though a water may bind the centre too, and which leave the cluster's other bonds whole. So an attack by another of the molecules, on another bond or on a capping group may be faster. It also left out structures with a further bridge to a metal, which can be much lower. Most of that search ran on a quicker network that we taught to copy the potential, which then refined the lowest. A second search tried more of the waters on each metal, and other ways of sharing them and their protons, at the minima and saddles of the likelier paths, and a third did so again at those that then seemed to decide the barrier. DFT converged those that seemed clearly lower, and ωB97M-V chose among them. B3LYP-D4 binds each of a metal's ligands about 10 kJ/mol more weakly than ωB97M-V. That, and its liking for H₃O⁺, were then allowed for in choosing those forms, the paths and the side wells. All structures are closed shells, so no path by way of radicals, or of the solid's own electrons and holes, was searched.", "structures_and_vibrations": "B3LYP-D4 in PySCF, in a C-PCM continuum of water with SMD's radii (but at least 2 Å for metals), then converged the lowest candidates, followed each saddle downhill to both its ends by relaxations in short steps, and gave the vibrations, by differences of its forces. Its basis is def2-SVP on H to F, and def2-TZVP on heavier atoms without the main groups' f functions, with diffuse functions on N, chalcogens and halogens. Every structure, vibration and energy here is from DFT or beyond. ", "energies": "Final energies are single points by PySCF, in the def2-TZVPD basis with density fitting, in SMD's continuum of water at 25 °C, with SMD18's radii for Br and I and at least 2 Å for each metal. Elements past Kr have def2's scalar-relativistic core potentials, and there is no other relativity, no spin–orbit coupling and no counterpoise correction. The second continuum is C-PCM, with 1.2 times the van der Waals radii (1.32 Å for H, and at least 2.4 Å for metals) and no surface tensions. The values in a vacuum are on the same structures. There most ions with two or more negative charges don't bind their last electrons, which only the basis holds in. CCSD(T) is a composite estimate of its basis limit in a vacuum, with ωB97M-V's solvation energy added: Hartree–Fock in quadruple zeta, MP2's correlation extrapolated from triple and quadruple zeta (both by PySCF), and Psi4's DLPNO-CCSD(T) less its local MP2 in triple zeta, with its normal cut-offs, but for a tight one on pairs and looser ones on triples. The bases are jun-cc-pV(n+d)Z for H, B to F and Al to Cl, cc-pwCVnZ for the d block, and aug-cc-pwCVnZ less its highest diffuse shell for the heavier p block, with core potentials from Cu on. The d block's outer cores and the heavier p block's d shells are correlated, and other cores are frozen. On 14 small reactions of ours, the local approximation was 0.014 eV (0.6% of their mean size) from canonical CCSD(T) on average, and at most 0.04 eV (3%), and bound every complex a little too weakly.", "charges_and_bond_orders": "Charges, Wiberg's bond orders (both in intrinsic atomic orbitals) and frontier levels are ωB97M-V's in SMD. Atoms are numbered by their lines in that point's own structure, and angles are in degrees.", "free_energies": "A free energy adds to each method's energy the zero-point and thermal terms of a rigid rotor and harmonic oscillator, with Grimme's free-rotor entropy for soft modes, at 1 mol/L. Each state is the lowest arrangement that was found for it, with no symmetry number or entropy of conformers, so values are for one bond. Changes of conformer and of hydrogen bonds, the moves of protons away from an intermediate's centre or within the reactants' and products' complexes, and a metal's uptake of water are all taken to be fast.", "barriers_and_rates": "The barrier is the largest rise in free energy along the path, from the separate reactants, their complex, or any intermediate that is reached before that rise's top. B3LYP-D4, with estimated thermal terms, judges which minima off the path are so reached. But where such a minimum seemed deep enough to raise the barrier, and its way in lay within about 30 kJ/mol of that top, ωB97M-V at 25 °C settles it for all methods. Every method's barrier is along the path that is lowest by ωB97M-V, which needn't be its own lowest. Rates are Eyring's, with no tunnelling or recrossing. The continuum is that of pure water at 25 °C at every temperature, which is a rough stand-in for a hot or concentrated bath, and its own entropy is counted in the energy. Bringing molecules together costs a gas's entropy here, so a barrier from the separate reactants probably grows too fast with temperature, by roughly 15 kJ/mol in 100 K, and these rates give no reliable activation energy."}, "known_errors": "These calculations missed their check against measurements, in every method. On 31 measured rates of molecules in water, ωB97M-V's barriers are 13 kJ/mol (17%) off on average, which is over a hundredfold in rate. It orders 49 of 53 clearly different pairs of molecules' rates rightly, but its differences are about as far off as the measured ones are large. Against 19 etch rates of Si, Ge and their compounds, each taken as one site's barrier, it's 27 kJ/mol (30%) off, and orders only 16 of 21 clear pairs rightly, so it doesn't predict selectivities. Its 22 activation energies are 30 kJ/mol (51%) too low on average. No molecule tested an oxidation, fluoride's attack on Si, or any bond of Si or Ge but Si–O, and nothing tested HfO₂, ZrO₂, a low-k film or any III–V compound but AlN. For metals, ωB97M-V's barriers are 15 kJ/mol (29%) too low on average for eight exchanges on dissolved Al and Ga. Against nine etch rates of metals' oxides they are 44 (54%) too low, and order only 8 of 14 clear pairs rightly. In our own tests, three new searches in place of the one, with an earlier and less thorough way of following them up, moved 102 barriers by 4 kJ/mol (6%) on average, 13 of them by over 10, and by at most 26. Converging and vibrating the structures again in a triple-zeta basis on every atom moved 21 smaller cases' barriers by 1.2 kJ/mol (1.4%) on average, and by at most 4. The forces leave out the grid's response. Adding it, on a finer grid, moved 34 structures' free energies by 0.3 kJ/mol on average (0.4% of a typical barrier), and by at most 3.", "separate_reactants": {"about": "The zero of every level is the cluster alone at 1 mol/L, and the etchant together with its waters at 1 mol/L, each in the continuum. The cluster's form has OH(Y) and OH(Y)(Y) in place of the named form's O(Y)(Y) and OH₂(Y), since none was found that is clearly lower by ωB97M-V. Its metal has taken up no more water there, so the other levels include any that it then binds. The etchant's waters are arranged as in a further search, for forms with fewer hydrogen bonds, whose softer vibrations lower the free energy. ", "cluster": {"centre": "Y6", "centre's_charge": 1.62, "centre's_neighbours": [{"atoms": "Y6–O5", "group": "OH(Y), which leaves", "length_ang": 2.242, "bond_order": 0.48, "charge": -0.84, "hydrogen_bonds_accepted": 0}, {"atoms": "Y6–O7", "group": "OH", "length_ang": 2.193, "bond_order": 0.57, "charge": -0.89, "hydrogen_bonds_accepted": 1, "angle_from_the_leaving_atom": 101}, {"atoms": "Y6–O8", "group": "OH", "length_ang": 2.134, "bond_order": 0.74, "charge": -0.95, "hydrogen_bonds_accepted": 0, "angle_from_the_leaving_atom": 110}, {"atoms": "Y6–F9", "group": "F", "length_ang": 2.104, "bond_order": 0.61, "charge": -0.65, "hydrogen_bonds_accepted": 0, "angle_from_the_leaving_atom": 111}], "highest_filled_eV": -10.507, "lowest_empty_eV": 0.458}, "etchant_with_its_waters": {"molecules": "HF₂⁻ + 3 H₂O", "highest_filled_eV": -11.33, "imaginary_modes_counted_as_real_per_cm": ["52i"]}}, "mechanism": "binding first: the metal takes a new group, beside its waters or in place of one, and the bond breaks afterwards", "lowest_path_found": [{"point": "the reactants' complex", "molecules": "Y₂H₁₄O₉F⁺ + 2 F⁻", "free_energy_at_25_C_kJ_per_mol": {"ωB97M-V": -80.9, "PBE0-D3(BJ)": -68.6, "r²SCAN-D4": -87.6, "LC-ωPBE-D3(BJ)": -72.9, "ωB97M-V in C-PCM": -133.0}, "energy_without_thermal_terms_by_ωB97M-V_kJ_per_mol": -186.9, "centre": "Y6", "centre's_charge": 1.47, "centre's_neighbours": [{"atoms": "Y6–O5", "group": "OH(Y), which leaves", "length_ang": 2.269, "bond_order": 0.46, "charge": -0.84, "hydrogen_bonds_accepted": 0}, {"atoms": "Y6–O7", "group": "OH", "length_ang": 2.214, "bond_order": 0.56, "charge": -0.89, "hydrogen_bonds_accepted": 1, "angle_from_the_leaving_atom": 92}, {"atoms": "Y6–O8", "group": "OH₂", "length_ang": 2.433, "bond_order": 0.28, "charge": -0.77, "hydrogen_bonds_accepted": 0, "angle_from_the_leaving_atom": 88}, {"atoms": "Y6–F9", "group": "F", "length_ang": 2.122, "bond_order": 0.6, "charge": -0.65, "hydrogen_bonds_accepted": 0, "angle_from_the_leaving_atom": 97}, {"atoms": "Y6–O12", "group": "OH₂", "length_ang": 2.412, "bond_order": 0.31, "charge": -0.78, "hydrogen_bonds_accepted": 0, "angle_from_the_leaving_atom": 87}, {"atoms": "Y6–O13", "group": "OH₂", "length_ang": 2.399, "bond_order": 0.32, "charge": -0.75, "hydrogen_bonds_accepted": 0, "angle_from_the_leaving_atom": 166}]}, {"point": "saddle 1", "what": "Between the two ends of its descents, Y6–F11 forms.", "unstable_mode_per_cm": "106i", "that_mode_mostly_changes": ["Y6–F11"], "free_energy_at_25_C_kJ_per_mol": {"ωB97M-V": -64.4, "PBE0-D3(BJ)": -45.4, "r²SCAN-D4": -69.5, "LC-ωPBE-D3(BJ)": -52.4, "ωB97M-V in C-PCM": -113.3}, "energy_without_thermal_terms_by_ωB97M-V_kJ_per_mol": -174.9, "centre": "Y6", "centre's_charge": 1.42, "centre's_neighbours": [{"atoms": "Y6–O5", "group": "OH(Y), which leaves", "length_ang": 2.307, "bond_order": 0.4, "charge": -0.86, "hydrogen_bonds_accepted": 0}, {"atoms": "Y6–O7", "group": "OH", "length_ang": 2.179, "bond_order": 0.69, "charge": -0.96, "hydrogen_bonds_accepted": 0, "angle_from_the_leaving_atom": 98}, {"atoms": "Y6–O8", "group": "OH₂", "length_ang": 2.407, "bond_order": 0.3, "charge": -0.77, "hydrogen_bonds_accepted": 0, "angle_from_the_leaving_atom": 96}, {"atoms": "Y6–F9", "group": "F", "length_ang": 2.138, "bond_order": 0.57, "charge": -0.66, "hydrogen_bonds_accepted": 0, "angle_from_the_leaving_atom": 164}, {"atoms": "Y6–F11", "group": "F", "length_ang": 3.009, "bond_order": 0.11, "charge": -0.7, "hydrogen_bonds_accepted": 2, "angle_from_the_leaving_atom": 73}, {"atoms": "Y6–O12", "group": "OH₂", "length_ang": 2.409, "bond_order": 0.32, "charge": -0.73, "hydrogen_bonds_accepted": 0, "angle_from_the_leaving_atom": 78}, {"atoms": "Y6–O13", "group": "OH₂", "length_ang": 2.5, "bond_order": 0.25, "charge": -0.76, "hydrogen_bonds_accepted": 0, "angle_from_the_leaving_atom": 85}]}, {"point": "intermediate 1", "what": "an intermediate with the bond whole, and a new group other than water on the metal", "molecules": "Y₂H₁₄O₉F₂ + F⁻", "free_energy_at_25_C_kJ_per_mol": {"ωB97M-V": -118.7, "PBE0-D3(BJ)": -94.8, "r²SCAN-D4": -120.5, "LC-ωPBE-D3(BJ)": -106.3, "ωB97M-V in C-PCM": -190.5}, "energy_without_thermal_terms_by_ωB97M-V_kJ_per_mol": -217.5, "centre": "Y6", "centre's_charge": 1.47, "centre's_neighbours": [{"atoms": "Y6–O5", "group": "OH(Y), which leaves", "length_ang": 2.284, "bond_order": 0.43, "charge": -0.86, "hydrogen_bonds_accepted": 0}, {"atoms": "Y6–O7", "group": "OH₂", "length_ang": 2.397, "bond_order": 0.32, "charge": -0.74, "hydrogen_bonds_accepted": 0, "angle_from_the_leaving_atom": 83}, {"atoms": "Y6–F9", "group": "F", "length_ang": 2.129, "bond_order": 0.59, "charge": -0.66, "hydrogen_bonds_accepted": 0, "angle_from_the_leaving_atom": 93}, {"atoms": "Y6–F11", "group": "F", "length_ang": 2.142, "bond_order": 0.57, "charge": -0.67, "hydrogen_bonds_accepted": 0, "angle_from_the_leaving_atom": 173}, {"atoms": "Y6–O12", "group": "OH₂", "length_ang": 2.419, "bond_order": 0.29, "charge": -0.78, "hydrogen_bonds_accepted": 0, "angle_from_the_leaving_atom": 86}, {"atoms": "Y6–O13", "group": "OH₂", "length_ang": 2.338, "bond_order": 0.37, "charge": -0.74, "hydrogen_bonds_accepted": 0, "angle_from_the_leaving_atom": 83}]}, {"point": "saddle 2", "what": "Between the two ends of its descents, Y6–F10 forms.", "unstable_mode_per_cm": "89i", "that_mode_mostly_changes": ["Y6–F10"], "free_energy_at_25_C_kJ_per_mol": {"ωB97M-V": -95.5, "PBE0-D3(BJ)": -68.8, "r²SCAN-D4": -98.1, "LC-ωPBE-D3(BJ)": -81.3, "ωB97M-V in C-PCM": -171.2}, "energy_without_thermal_terms_by_ωB97M-V_kJ_per_mol": -194.3, "centre": "Y6", "centre's_charge": 1.45, "centre's_neighbours": [{"atoms": "Y6–O5", "group": "OH(Y), which leaves", "length_ang": 2.279, "bond_order": 0.44, "charge": -0.86, "hydrogen_bonds_accepted": 0}, {"atoms": "Y6–O7", "group": "OH₂", "length_ang": 2.438, "bond_order": 0.28, "charge": -0.76, "hydrogen_bonds_accepted": 0, "angle_from_the_leaving_atom": 123}, {"atoms": "Y6–F9", "group": "F", "length_ang": 2.133, "bond_order": 0.58, "charge": -0.66, "hydrogen_bonds_accepted": 0, "angle_from_the_leaving_atom": 87}, {"atoms": "Y6–F10", "group": "F", "length_ang": 3.067, "bond_order": 0.1, "charge": -0.71, "hydrogen_bonds_accepted": 2, "angle_from_the_leaving_atom": 71}, {"atoms": "Y6–F11", "group": "F", "length_ang": 2.139, "bond_order": 0.57, "charge": -0.67, "hydrogen_bonds_accepted": 0, "angle_from_the_leaving_atom": 149}, {"atoms": "Y6–O12", "group": "OH₂", "length_ang": 2.378, "bond_order": 0.32, "charge": -0.76, "hydrogen_bonds_accepted": 0, "angle_from_the_leaving_atom": 96}, {"atoms": "Y6–O13", "group": "OH₂", "length_ang": 2.385, "bond_order": 0.34, "charge": -0.73, "hydrogen_bonds_accepted": 0, "angle_from_the_leaving_atom": 74}]}, {"point": "intermediate 2", "what": "an intermediate with the bond whole, and a new group other than water on the metal", "molecules": "Y₂H₁₂O₈F₃⁻ + H₂O", "free_energy_at_25_C_kJ_per_mol": {"ωB97M-V": -141.1, "PBE0-D3(BJ)": -114.5, "r²SCAN-D4": -140.7, "LC-ωPBE-D3(BJ)": -126.4, "ωB97M-V in C-PCM": -224.7}, "energy_without_thermal_terms_by_ωB97M-V_kJ_per_mol": -238.0, "centre": "Y6", "centre's_charge": 1.44, "centre's_neighbours": [{"atoms": "Y6–O5", "group": "OH(Y), which leaves", "length_ang": 2.297, "bond_order": 0.41, "charge": -0.87, "hydrogen_bonds_accepted": 0}, {"atoms": "Y6–O8", "group": "OH₂", "length_ang": 2.429, "bond_order": 0.28, "charge": -0.76, "hydrogen_bonds_accepted": 0, "angle_from_the_leaving_atom": 92}, {"atoms": "Y6–F9", "group": "F", "length_ang": 2.138, "bond_order": 0.58, "charge": -0.67, "hydrogen_bonds_accepted": 0, "angle_from_the_leaving_atom": 92}, {"atoms": "Y6–F10", "group": "F", "length_ang": 2.153, "bond_order": 0.55, "charge": -0.68, "hydrogen_bonds_accepted": 0, "angle_from_the_leaving_atom": 166}, {"atoms": "Y6–F11", "group": "F", "length_ang": 2.169, "bond_order": 0.5, "charge": -0.64, "hydrogen_bonds_accepted": 1, "angle_from_the_leaving_atom": 89}, {"atoms": "Y6–O13", "group": "OH₂", "length_ang": 2.4, "bond_order": 0.3, "charge": -0.76, "hydrogen_bonds_accepted": 0, "angle_from_the_leaving_atom": 78}]}, {"point": "saddle 3", "what": "Between the two ends of its descents, Y6–O7 forms and Y6–O5 breaks.", "unstable_mode_per_cm": "72i", "that_mode_mostly_changes": ["O5–Y6"], "free_energy_at_25_C_kJ_per_mol": {"ωB97M-V": -92.5, "PBE0-D3(BJ)": -65.3, "r²SCAN-D4": -93.6, "LC-ωPBE-D3(BJ)": -79.0, "ωB97M-V in C-PCM": -178.1}, "energy_without_thermal_terms_by_ωB97M-V_kJ_per_mol": -178.6, "centre": "Y6", "centre's_charge": 1.44, "centre's_neighbours": [{"atoms": "Y6–O5", "group": "OH(Y), which leaves", "length_ang": 3.125, "bond_order": 0.1, "charge": -0.86, "hydrogen_bonds_accepted": 1}, {"atoms": "Y6–O7", "group": "OH₂", "length_ang": 2.463, "bond_order": 0.26, "charge": -0.78, "hydrogen_bonds_accepted": 0, "angle_from_the_leaving_atom": 52}, {"atoms": "Y6–O8", "group": "OH₂", "length_ang": 2.376, "bond_order": 0.32, "charge": -0.77, "hydrogen_bonds_accepted": 0, "angle_from_the_leaving_atom": 82}, {"atoms": "Y6–F9", "group": "F", "length_ang": 2.131, "bond_order": 0.57, "charge": -0.67, "hydrogen_bonds_accepted": 0, "angle_from_the_leaving_atom": 78}, {"atoms": "Y6–F10", "group": "F", "length_ang": 2.144, "bond_order": 0.56, "charge": -0.67, "hydrogen_bonds_accepted": 0, "angle_from_the_leaving_atom": 143}, {"atoms": "Y6–F11", "group": "F", "length_ang": 2.143, "bond_order": 0.56, "charge": -0.67, "hydrogen_bonds_accepted": 0, "angle_from_the_leaving_atom": 131}, {"atoms": "Y6–O13", "group": "OH₂", "length_ang": 2.431, "bond_order": 0.29, "charge": -0.76, "hydrogen_bonds_accepted": 0, "angle_from_the_leaving_atom": 68}]}, {"point": "the products' complex", "molecules": "YH₉O₆ + YH₅O₃F₃⁻", "free_energy_at_25_C_kJ_per_mol": {"ωB97M-V": -109.6, "PBE0-D3(BJ)": -85.6, "r²SCAN-D4": -109.7, "LC-ωPBE-D3(BJ)": -97.3, "ωB97M-V in C-PCM": -187.8}, "energy_without_thermal_terms_by_ωB97M-V_kJ_per_mol": -202.9, "centre": "Y6", "centre's_charge": 1.44, "centre's_neighbours": [{"atoms": "Y6–O5", "group": "OH₂(Y), which leaves", "length_ang": 4.192, "bond_order": 0, "charge": -0.76, "hydrogen_bonds_accepted": 0}, {"atoms": "Y6–O7", "group": "OH", "length_ang": 2.305, "bond_order": 0.41, "charge": -0.88, "hydrogen_bonds_accepted": 2}, {"atoms": "Y6–O8", "group": "OH₂", "length_ang": 2.446, "bond_order": 0.27, "charge": -0.76, "hydrogen_bonds_accepted": 0}, {"atoms": "Y6–F9", "group": "F", "length_ang": 2.155, "bond_order": 0.54, "charge": -0.68, "hydrogen_bonds_accepted": 0}, {"atoms": "Y6–F10", "group": "F", "length_ang": 2.134, "bond_order": 0.57, "charge": -0.67, "hydrogen_bonds_accepted": 0}, {"atoms": "Y6–F11", "group": "F", "length_ang": 2.135, "bond_order": 0.57, "charge": -0.67, "hydrogen_bonds_accepted": 0}, {"atoms": "Y6–O13", "group": "OH₂", "length_ang": 2.444, "bond_order": 0.27, "charge": -0.75, "hydrogen_bonds_accepted": 0}]}], "barrier": {"at_25_C_kJ_per_mol": {"ωB97M-V": 48.6, "PBE0-D3(BJ)": 49.2, "r²SCAN-D4": 47.0, "LC-ωPBE-D3(BJ)": 47.4, "ωB97M-V in C-PCM": 46.6}, "range_over_the_methods_kJ_per_mol": 2.6, "that_range_as_percent_of_ωB97M-V's_barrier": 5, "by_ωB97M-V_it_runs": "from intermediate 2 to saddle 3", "its_parts_by_ωB97M-V_kJ_per_mol": {"energy_in_a_vacuum": 116.1, "the_continuum": -56.6, "zero_point_energy": -9.0, "thermal_enthalpy": 1.5, "minus_T_times_entropy": -3.3}, "the_same_rise_by_the_structures'_B3LYP-D4_kJ_per_mol": 48.5}, "rates": [{"celsius": 25, "barrier_by_ωB97M-V_kJ_per_mol": 48.6, "log10_of_the_rate_per_second_with_1_mol_per_L_of_etchant": {"ωB97M-V": 4.3, "PBE0-D3(BJ)": 4.2, "r²SCAN-D4": 4.6, "LC-ωPBE-D3(BJ)": 4.5, "ωB97M-V in C-PCM": 4.6}}, {"celsius": 80, "barrier_by_ωB97M-V_kJ_per_mol": 48.0, "log10_of_the_rate_per_second_with_1_mol_per_L_of_etchant": {"ωB97M-V": 5.8, "PBE0-D3(BJ)": 5.7, "r²SCAN-D4": 6.0, "LC-ωPBE-D3(BJ)": 5.9, "ωB97M-V in C-PCM": 6.1}}], "net_reaction": {"about": "That bond's reaction with the neutral reagent, between separate molecules in the continuum with no explicit water, each at 1 mol/L but for water, which is pure. The form of [OH][Y]([OH])(<-[OH2])[O][Y]([OH])(<-[OH2])[F] that is used has OH(Y) and OH(Y)(Y) in place of the named form's O(Y)(Y) and OH₂(Y), since none was found that is clearly lower by ωB97M-V. Against eight measured equilibria, ωB97M-V's net reactions are 28 kJ/mol (109%) too favourable for the four in which HF replaces a borate's OH, and 6 (47%) off on average for the rest. Against the NBS tables (Wagman et al., J. Phys. Chem. Ref. Data 11, Suppl. 2, 1982), ωB97M-V in SMD hydrates a lone HF 14 kJ/mol (43%) too weakly, and a water 4 kJ/mol (16%) too strongly, which by itself makes the side with HF too high.", "smiles": "F + [OH][Y]([OH])(<-[OH2])[O][Y]([OH])(<-[OH2])[F] >> [OH][Y](<-[OH2])([F])[F] + [OH][Y]([OH])([OH])<-[OH2]", "free_energy_at_25_C_kJ_per_mol": {"ωB97M-V": -32.6, "PBE0-D3(BJ)": -25.9, "r²SCAN-D4": -29.9, "LC-ωPBE-D3(BJ)": -32.0, "CCSD(T)": -30.9, "ωB97M-V in C-PCM": -18.8}, "energy_without_thermal_terms_by_ωB97M-V_kJ_per_mol": -14.5}, "other_saddles_or_held_points": {"about": "These are the structures' own B3LYP-D4 energies, with no thermal terms, above the reactants' complex. None is on the paths above.", "list": [{"between": ["the products' complex", "an intermediate with the bond whole, and a new group other than water on the metal"], "is_a_saddle": true, "energy_kJ_per_mol": -11.1, "changing_bonds_ang": ["O–Y 2.91"]}, {"between": ["intermediate 2", "an intermediate with the bond whole, and a new group other than water on the metal"], "is_a_saddle": true, "energy_kJ_per_mol": -0.9, "changing_bonds_ang": ["O–H 1.22", "O–H 1.21"]}, {"between": ["the products' complex", "intermediate 1"], "is_a_saddle": true, "energy_kJ_per_mol": 9.6, "changing_bonds_ang": ["O–Y 3.17"]}, {"between": ["the products' complex", "an intermediate with the bond whole, and a new group other than water on the metal"], "is_a_saddle": true, "energy_kJ_per_mol": 12.6, "changing_bonds_ang": ["O–Y 2.83"]}, {"between": ["intermediate 1", "an intermediate with the bond whole, and a new group other than water on the metal"], "is_a_saddle": true, "energy_kJ_per_mol": 19.5, "changing_bonds_ang": ["O–H 1.27", "O–H 1.48", "O–H 1.17", "O–H 1.05"]}]}, "starts_in_the_search": 10226, "series": ["M(OH)F(H₂O)–OM(OH)₂(H₂O), in which what changes is the element M", "Y(OH)F(H₂O)–OY(OH)₂(H₂O) with each etchant"], "structures_ang": {"the separate cluster": ["O 0.998 -3.219 0.296", "Y 0.105 -1.608 -0.771", "O -1.056 -2.201 -2.450", "O 1.674 0.009 -1.302", "O -1.166 -0.348 0.561", "Y -0.791 1.825 0.968", "O 1.219 2.051 0.122", "O -0.811 2.196 3.070", "F -2.149 3.045 -0.077", "H 1.009 -4.166 0.102", "H -1.150 -3.060 -2.882", "H 1.545 0.882 -0.743", "H 1.807 0.273 -2.225", "H 1.986 2.335 0.639", "H -1.369 2.773 3.607", "H -1.850 -0.788 1.087"], "the reactants' complex": ["O -2.765 -1.532 3.280", "Y -1.568 -0.962 1.600", "O -2.500 -0.971 -0.378", "O -0.648 -3.032 0.908", "O 0.597 -0.339 1.542", "Y 1.616 -0.295 -0.484", "O 0.972 -2.360 -0.954", "O -0.499 0.440 -1.436", "F 3.592 -0.632 0.215", "F -0.763 2.679 -0.072", "F 2.806 2.741 -2.450", "O 1.780 2.094 -0.194", "O 2.488 0.286 -2.642", "O -1.862 1.385 1.789", "H -2.596 -1.503 4.230", "H -3.364 -0.574 -0.554", "H 0.022 -2.831 0.145", "H -0.165 -3.553 1.568", "H 0.592 -2.611 -1.808", "H -0.675 1.330 -1.031", "H -1.286 -0.114 -1.152", "H 0.839 0.387 2.135", "H 0.852 2.445 -0.118", "H 2.167 2.469 -1.044", "H 1.925 0.076 -3.402", "H 2.639 1.303 -2.663", "H -1.436 1.945 1.052", "H -2.758 1.729 1.917"], "saddle 1": ["O -1.859 0.281 1.396", "Y -1.156 1.556 -0.238", "O -2.163 3.414 -0.580", "O -2.298 0.436 -1.970", "O 0.545 0.366 -1.071", "Y 0.893 -1.772 -0.275", "O 1.703 -2.640 -2.102", "O -1.398 -2.164 0.350", "F 1.578 -3.471 0.826", "F 2.430 1.150 1.803", "F -1.463 -1.902 -2.142", "O 3.019 -0.733 0.174", "O 0.591 -0.735 1.979", "O 0.604 2.645 0.904", "H -2.552 0.460 2.045", "H -2.065 4.187 -1.149", "H -1.989 -0.535 -2.089", "H -3.267 0.427 -1.974", "H 1.594 -2.223 -2.968", "H -1.728 -1.321 0.768", "H -1.696 -2.134 -0.605", "H 1.356 0.845 -1.290", "H 3.708 -1.297 0.556", "H 2.895 0.036 0.812", "H 1.242 0.006 2.055", "H -0.305 -0.310 1.957", "H 1.360 2.084 1.282", "H 0.419 3.347 1.545"], "intermediate 1": ["O 0.961 -1.497 -1.616", "Y -0.425 -1.607 0.130", "O -1.737 -1.900 2.207", "O -1.336 -3.555 -0.271", "O -0.504 0.526 0.947", "Y 1.129 2.042 0.448", "O -0.692 3.277 -0.503", "O 1.448 -1.942 1.351", "F 0.919 3.056 2.309", "F -1.448 1.695 -2.332", "F 2.695 3.331 -0.242", "O 1.086 1.099 -1.778", "O 2.561 0.312 1.097", "O -2.051 -0.589 -1.353", "H -0.510 4.157 -0.863", "H -1.517 -1.334 2.963", "H -2.106 -3.966 0.140", "H -1.843 0.314 -1.754", "H 0.188 1.308 -2.139", "H -1.843 -2.793 2.571", "H 1.351 -2.155 2.289", "H -1.374 0.897 1.146", "H 3.417 0.195 0.659", "H 1.837 -1.898 -1.541", "H 2.143 -0.643 1.226", "H 1.109 0.082 -1.751", "H -1.078 2.727 -1.260", "H -2.379 -1.138 -2.081"], "saddle 2": ["O 0.599 -1.340 -1.857", "Y -0.497 -1.703 0.069", "O -1.888 -2.162 2.060", "O -1.292 -3.660 -0.491", "O -0.429 0.290 1.210", "Y 0.901 1.996 0.495", "O 0.148 3.671 -1.110", "O 1.431 -2.096 1.138", "F -0.065 3.223 1.949", "F -1.709 2.033 -1.115", "F 2.726 3.096 0.679", "O 1.383 1.058 -1.637", "O 2.389 0.287 1.239", "O -2.250 -0.425 -0.994", "H -0.717 3.162 -1.250", "H -1.680 -1.689 2.881", "H -1.941 -4.232 -0.064", "H -2.046 0.567 -1.071", "H 1.078 1.548 -2.415", "H -2.060 -3.079 2.323", "H 2.060 -2.742 0.787", "H -1.299 0.607 1.491", "H 3.302 0.303 0.917", "H 1.356 -1.906 -2.063", "H 2.071 -0.692 1.195", "H 1.081 0.070 -1.771", "H -0.093 4.528 -0.728", "H -2.558 -0.712 -1.866"], "intermediate 2": ["O -0.919 -0.505 -2.201", "Y -1.461 0.099 -0.132", "O -0.642 -1.701 0.939", "O -1.468 1.173 2.101", "O 0.531 1.213 -0.134", "Y 2.600 0.257 -0.418", "O 0.568 -0.390 2.982", "O 1.739 -1.973 0.013", "F 3.510 2.149 -0.824", "F 4.331 -0.810 -1.128", "F 2.870 0.277 1.734", "O -2.249 2.340 -0.824", "O 1.587 -0.141 -2.558", "O -3.568 -0.349 -0.016", "H 1.426 -0.120 2.576", "H -1.143 -2.505 1.129", "H -2.251 1.008 2.648", "H 0.780 -1.951 0.367", "H -0.713 0.728 2.572", "H -1.614 2.900 -1.298", "H 1.722 -2.547 -0.766", "H 0.567 1.971 0.466", "H 1.958 -0.858 -3.093", "H -1.328 -1.229 -2.693", "H 0.575 -0.331 -2.475", "H -3.069 2.385 -1.341", "H 0.157 -0.988 2.300", "H -4.495 -0.104 0.075"], "saddle 3": ["O -0.254 -1.207 -1.986", "Y -1.443 -0.585 -0.213", "O 0.000 -1.452 1.269", "O -2.710 -0.139 1.881", "O -0.508 1.433 -0.087", "Y 2.616 1.496 -0.174", "O 1.135 1.912 1.750", "O 2.346 -0.685 0.731", "F 2.120 3.420 -0.944", "F 4.309 0.998 -1.392", "F 4.052 2.168 1.266", "O -2.475 -2.830 -0.007", "O 1.653 0.505 -2.175", "O -3.340 -0.080 -1.161", "H 0.325 1.814 1.125", "H -0.126 -1.672 2.201", "H -3.371 0.570 1.831", "H 1.390 -1.021 0.983", "H -2.173 0.069 2.663", "H -1.883 -3.589 0.116", "H 2.762 -1.405 0.234", "H -0.782 2.191 -0.619", "H 0.897 -0.189 -2.136", "H -0.665 -1.392 -2.841", "H 2.363 0.104 -2.698", "H -3.099 -3.100 -0.700", "H 1.142 2.829 2.059", "H -4.283 -0.163 -0.977"], "the products' complex": ["O 2.853 2.023 -1.367", "Y 1.177 1.618 -0.052", "O -0.046 3.481 -1.092", "O 1.797 2.822 1.633", "O -1.075 1.330 0.812", "Y -1.444 -2.806 0.230", "O -1.897 -0.690 -0.566", "O 0.774 -2.368 -0.702", "F -0.610 -4.567 1.150", "F -1.994 -3.748 -1.604", "F -3.314 -2.940 1.251", "O 0.073 0.394 -1.859", "O -0.389 -1.552 2.044", "O 1.617 -0.416 0.808", "H -2.773 -0.546 -0.950", "H 0.463 4.284 -1.287", "H 1.471 2.953 2.532", "H 1.193 -1.618 -0.163", "H -1.490 0.527 0.335", "H -0.246 0.938 -2.594", "H 0.722 -2.020 -1.606", "H -1.103 1.119 1.757", "H -0.840 3.787 -0.625", "H 2.995 1.797 -2.295", "H -0.073 -2.085 2.789", "H 2.480 -0.575 1.216", "H -0.748 -0.065 -1.468", "H 0.426 -1.077 1.674"]}, "run_times": ["search by a learned potential (OrbMol-v2) plus a model of solvation (28 atoms): 924 s on 32 vCPUs (AMD EPYC).", "convergence of saddles, with the descents to their ends, by B3LYP-D4 in C-PCM water, in PySCF, 12 runs (28 atoms): 433 to 1,770 s each on 16 vCPUs (AMD EPYC, Intel Xeon).", "relaxation of the lowest candidates by B3LYP-D4 in C-PCM water, in PySCF, 8 runs (28 atoms): 397 to 900 s each on 16 vCPUs (AMD EPYC, Intel Xeon).", "search by a learned potential (OrbMol-v2) plus a model of solvation, 7 runs (12 to 28 atoms): 84 to 2,706 s each on 16 vCPUs (AMD EPYC, Intel Xeon).", "vibrations by B3LYP-D4 in C-PCM water, in PySCF, 8 runs (28 atoms): 685 to 1,338 s each on 32 vCPUs (AMD EPYC).", "def2-TZVPD single points in PySCF, in four functionals in SMD water, and in ωB97M-V also in C-PCM and a vacuum, 17 runs (28 atoms): 771 to 1,178 s each on 8 vCPUs (AMD EPYC, Intel Xeon).", "relaxation of the lowest candidates by B3LYP-D4 in C-PCM water, in PySCF, 2 runs (16 atoms): 291 to 478 s each on 8 vCPUs (AMD EPYC).", "vibrations by B3LYP-D4 in C-PCM water, in PySCF, 2 runs (16 atoms): 281 to 327 s each on 16 vCPUs (AMD EPYC, Intel Xeon).", "def2-TZVPD single points in PySCF, in four functionals in SMD water, and in ωB97M-V also in C-PCM and a vacuum, 7 runs (2 to 16 atoms): 11 to 558 s each on 4 vCPUs (AMD EPYC, Intel Xeon).", "relaxation of the lowest candidates by B3LYP-D4 in C-PCM water, in PySCF, 7 runs (2 to 12 atoms): 12 to 191 s each on 4 vCPUs (AMD EPYC, Intel Xeon).", "vibrations by B3LYP-D4 in C-PCM water, in PySCF, 6 runs (2 to 12 atoms): 7 to 194 s each on 4 vCPUs (AMD EPYC, Intel Xeon).", "search by a learned potential (OrbMol-v2) plus a model of solvation, 3 runs (2 to 10 atoms): 11 to 288 s each on 4 vCPUs (AMD EPYC)."]}